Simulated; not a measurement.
{"formula": "Sr6CaMn4O13", "space_group": "P2_1", "property": "magnetic ground state among collinear orders", "method": {"name": "r²SCAN+U (U = 1.7 eV on Mn)", "program": "dft", "known_error": "On oxides and halides with a U in our tests, it told rightly whether a magnet has a net moment or is an antiferromagnet in 158 of 184, missed measured ordered moments by 0.3 μB on average, and gave an order to 10 of 11 that really have none. Its competing phases and elements may have used any of our builds. Put on one zero, their energies agreed within 0.13 meV per atom in nine of ten, but about one magnetic run in fifty ended in another state."}, "notes": ["The moments are spins alone, and a site's is that within a sphere whose radius is about 0.4 of its atom's shortest bond.", "A label such as Mn1 counts that element's sites, in the structure's order.", "In our tests on oxides, the gap in r²SCAN with a U missed measured ones by 0.5 eV on average, and was about as often too wide as too narrow."], "caution": "Some of these results are doubtful; see the notes after them.", "values": {"magnetic_order": "antiferromagnetic", "kind_of_order_is_decided_in_this_method": true, "net_moment_μB_per_formula_unit": 0.0, "site_moments_μB": {"Mn1": [3.09, -3.09], "Mn2": [3.06, -3.06], "Mn3": [3.09, -3.09], "Mn4": [3.09, -3.09], "O2": [0.09, -0.09], "O3": [0.09, -0.09], "O8": [0.07, -0.07], "O9": [0.09, -0.09]}, "list_of_orders": [{"order": "the ground state's order (spins opposed in all of the Mn1–Mn4 pairs at 2.55 Å, all of the Mn2–Mn3 pairs at 2.57 Å, all of the Mn1–Mn2 pairs at 3.79 Å, none of the Mn1–Mn4 pairs at 5.64 Å and all at 5.68 Å)", "energy_meV_per_magnetic_atom": -103}, {"order": "spins opposed in all of the Mn1–Mn4 pairs at 2.55 Å, all of the Mn2–Mn3 pairs at 2.57 Å, all of the Mn1–Mn2 pairs at 3.79 Å, none of the Mn1–Mn4 pairs at 5.64 Å and none at 5.68 Å", "energy_meV_per_magnetic_atom": -102}, {"order": "spins opposed in all of the Mn1–Mn4 pairs at 2.55 Å, all of the Mn2–Mn3 pairs at 2.57 Å, none of the Mn1–Mn2 pairs at 3.79 Å, all of the Mn1–Mn4 pairs at 5.64 Å and all at 5.68 Å", "energy_meV_per_magnetic_atom": -90}, {"order": "parallel spins", "energy_meV_per_magnetic_atom": 0}]}, "structure": {"cell": {"a": 6.817, "b": 9.744, "c": 9.989, "beta": 93.94}, "sites": [["Sr", "2a", 0.002, 0, 0.2502], ["Sr", "2a", 0.1619, 0.8598, 0.551], ["Sr", "2a", 0.1642, 0.6413, 0.054], ["Sr", "2a", 0.3339, 0.988, 0.9127], ["Sr", "2a", 0.3369, 0.514, 0.4147], ["Sr", "2a", 0.4925, 0.6758, 0.786], ["Ca", "2a", 0.4946, 0.8207, 0.2912], ["Mn", "2a", 0.0738, 0.1683, 0.676], ["Mn", "2a", 0.078, 0.3346, 0.1726], ["Mn", "2a", 0.272, 0.3209, 0.9654], ["Mn", "2a", 0.2725, 0.1759, 0.4722], ["O", "2a", -0.0006, 0.0013, 0.7512], ["O", "2a", 0.0063, 0.1079, 0.4786], ["O", "2a", 0.0077, 0.3928, 0.9759], ["O", "2a", 0.1599, 0.7532, 0.795], ["O", "2a", 0.1694, 0.7483, 0.2952], ["O", "2a", 0.1758, 0.1713, 0.082], ["O", "2a", 0.1779, 0.3291, 0.585], ["O", "2a", 0.3416, 0.4087, 0.1638], ["O", "2a", 0.3408, 0.0967, 0.6698], ["O", "2a", 0.3525, 0.0229, 0.376], ["O", "2a", 0.3501, 0.4653, 0.8611], ["O", "2a", 0.4941, 0.7271, 0.0561], ["O", "2a", 0.4918, 0.769, 0.5452]], "relaxed_in": "r²SCAN+U (U = 1.7 eV on Mn)", "starting_structure": "a calculated one from the Materials Project"}, "ground_state": {"method": "r²SCAN+U", "program": "dft", "energy_above_hull_meV_per_atom": 24}, "notes_on_the_results": {"notes": ["By their coarse meshes of k-points, the list's energies can be several meV off.", "Spins are opposed in all of the Mn1–Mn4 pairs at 2.52 Å and in all of the Mn2–Mn3 pairs at 2.54 Å. The spins form alternating (1 0 −2) layers, 1.6 to 2.5 Å apart. The pairs that O bridges at over 140° are Mn–O–Mn at 3.76 Å (179°), all opposed.", "This is the lowest state found from 56 collinear starts. The list's distances and energies, per Mn, are from rougher runs with fewer k-points, on the structure relaxed from parallel spins. With the two compared states relaxed and with the full k-points, this state lies 110 meV per Mn below parallel spins. The list leaves out further states, from −90 up.", "The electrons with a U may settle in several states, and this is the lowest that a search found in this cell."]}}